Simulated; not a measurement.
{"formula": "Mg2Al4Si5O18", "space_group": "Cccm", "property": "surface energy and band edges", "of": {"face": "(1 1 0)", "termination": "half a plane of Al2Si2, with 4 O at 0.15 Å beneath it as cut"}, "method": {"name": "r²SCAN on a slab, with HSE06 for the band edges that are marked so", "program": "dft", "known_error": "In our tests on ten faces, ionisation energies were on average 0.4 eV off in HSE06 and 0.8 in r²SCAN, and up to 1.1 and 1.7 too low (MgO), and seven faces' affinities 0.3 and 0.4 eV off on average, and up to 0.9 and 1.2; the surface energy is untested."}, "notes": ["The cut parts groups that share a corner in the crystal, and leaves the bridging O on only one of them. Such a face may bond again in a way that wasn't found, and lie much lower.", "The band edges are the crystal's own, and leave out the face's states in the gap.", "The cut leaves half of one plane on each side, and a face that ends in a whole plane can have very different values.", "The cut breaks 8.7 Mg–O (2.11 Å), 4.3 Al–O (1.76 Å) and 4.3 Si–O (1.63 Å) bonds per nm², for the two new faces together.", "The slab is bare and stoichiometric. A learned potential (PET-OMat) chose its cut and starting positions, from which r²SCAN relaxed it, with its middle held. A reconstruction may have been missed.", "The remaining notes are on the crystal's structure and ground state.", "The gap in r²SCAN is typically 20 to 30% too narrow, by our tests."], "caution": "Some of these results are doubtful; see the notes after them.", "structure": {"cell": {"a": 9.721, "b": 17.09, "c": 9.37}, "sites": [["Mg", "8h", 0, 0.1624, 0.25], ["Al", "8k", 0.25, 0.25, 0.25], ["Al", "8l", 0.1916, 0.0508, 0], ["Si", "4a", 0, 0, 0.25], ["Si", "8l", 0.0781, 0.3071, 0], ["Si", "8l", 0.2381, 0.6355, 0], ["O", "8l", 0.0797, 0.6648, 0], ["O", "8l", 0.1851, 0.3774, 0], ["O", "8l", 0.2499, 0.5435, 0], ["O", "16m", 0.0836, 0.0625, 0.1511], ["O", "16m", 0.1028, 0.2524, 0.1413], ["O", "16m", 0.189, 0.1737, 0.3584]], "relaxed_in": "r²SCAN", "starting_structure": "a calculated one from the Materials Project", "slab": {"atoms": 174, "thickness_A": 25.3, "surface_cell": {"a": 9.37, "b": 9.83, "gamma": 90.0}}}, "values": {"surface_energy_J_per_m2": 1.8, "ionisation_energy_eV": 7.48, "electron_affinity_eV": 1.85, "ionisation_energy_hse06_eV": 8.32, "electron_affinity_hse06_eV": 1.6, "gap_at_face_eV": 3.86, "filled_surface_states_above_valence_top_eV": 1.22, "empty_surface_states_below_conduction_bottom_eV": 0.55, "tensile_surface_stress_averaged_over_directions_N_per_m": 1.7, "outer_atoms_move_out_from_slab_middle_A": {"Al": -0.54, "Si": -0.89}}, "ground_state": {"method": "r²SCAN", "program": "dft", "energy_above_hull_meV_per_atom": 0, "magnetic_order": "none"}, "notes_on_the_results": {"notes": ["Relaxing forms new Al–O bonds of 1.66 Å in place of severed ones.", "It moves Si atoms by up to 1.7 Å, so the values are of a face that has rearranged, and may no longer end as it was cut.", "The face's states suggest that broken Si–O bonds are left dangling, and a face that rebonds can have a far lower energy and other band edges.", "The remaining notes are on the crystal's structure and ground state.", "Learned potentials relaxed some other structures of this formula and put them higher, and DFT didn't calculate them, so one may still be lower."]}, "run_times": {"this_property": ["The learned potential PET-OMat, first guess at the structure, which DFT may not use (58 atoms): 10 s on 4 vCPUs (Intel Xeon).", "The learned potential PET-OMat, screening and relaxations of candidate slabs, 6 runs: from 3.3 min (at most 128 atoms, 1 face) to 25 min (at most 200 atoms, 7 faces) on 16 vCPUs, summing to 53 min.", "r²SCAN relaxation in a fixed cell (174 atoms, 2 k-points, cell with vacuum, 8 steps): 6 s on one H100 GPU.", "r²SCAN single point (174 atoms, 6 k-points, cell with vacuum): 5 s on one H100 GPU.", "r²SCAN single point (58 atoms, 30 k-points): 41 s on 4 vCPUs (Intel Xeon Platinum 8488C).", "r²SCAN single point, 22 runs: from 9 s (58 atoms, 3×3×3 k-mesh) to 8.1 min (174 atoms, 36 k-points, cell with vacuum) on 16 vCPUs (AMD EPYC), summing to 29 min.", "r²SCAN relaxation in a fixed cell, 8 runs (4 k-points, cell with vacuum): from 41 s (116 atoms, 5 steps) to 97 s (174 atoms, 7 steps) on 16 vCPUs (AMD EPYC), summing to 9.7 min.", "r²SCAN single point with band energies, 5 runs: from 11 s (58 atoms, 3×3×3 k-mesh, bands at 1 k-point) to 3.3 min (174 atoms, 6 k-points, bands at 14 k-points, cell with vacuum) on 16 vCPUs (AMD EPYC), summing to 11 min.", "r²SCAN single point with band energies (58 atoms, 8 k-points, bands at 1 k-point): 18 s on 4 vCPUs (AMD EPYC).", "HSE06 single point with band energies (58 atoms, 8 k-points, bands at 1 k-point): 22 s on 32 vCPUs (AMD EPYC).", "HSE06 single point, 4 runs (116 atoms, cell with vacuum): from 95 s (2 k-points) to 3.1 min (4 k-points) on 16 vCPUs (AMD EPYC), summing to 8.0 min.", "Together these used 30 vCPU-hours and 11 s of an H100.", "These runs were for 7 cuts of its faces together."]}}